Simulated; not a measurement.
{"formula": "Li2HfF6", "space_group": "P-31m", "property": "point defect", "of": {"defect": "F vacancy"}, "method": {"name": "r²SCAN supercell at one k-point, searched from several starting structures in PBEsol, corrected for its size, and set against HSE06's band edges", "program": "VASP 6.6.1, with our DFT code for the band edges and the permittivity, and pydefect 0.10.1 for the correction", "known_error": "Seven anion vacancies' levels were 0.6 eV from measured ones on average; formation energies were 0.5 eV off for Schottky and Frenkel pairs, nearly all in halides, and a like calculation of neutral oxygen vacancies was 0.8 eV off."}, "notes": ["Charges from +1 to −3 were calculated, in a supercell of 72 atoms whose images lie 9.9 Å apart. There, at one mean-value k-point, away from Γ, VASP relaxed eleven defect structures with PBEsol, and then, with r²SCAN, the best at each charge that the defect held. A relaxation stops, often at its first step in the second functional, once it is predicted to gain under 4 meV more in the first or 8 meV in the second, and that gain is counted. One that runs out of steps may have up to 50 meV left. The size correction (after Kumagai and Oba) uses a static permittivity of 7.9 to 9.8 by axis.", "The remaining notes are on the crystal's structure and ground state.", "The gap of a halide in r²SCAN is typically 25 to 35% too narrow, by our tests."], "caution": "Some of these results are doubtful; see the notes after them.", "values": {"host_band_gap_eV": 9.9, "stable_charges": [1, 0, -1], "further_charges_may_be_stable": true, "transition_levels": [{"charges": "+1/0", "above_valence_band_eV": 7.58, "below_conduction_band_eV": 2.33}, {"charges": "0/-1", "above_valence_band_eV": 8.84, "below_conduction_band_eV": 1.07}], "formation_energy_with_fermi_level_at_valence_band_top_eV": {"+1": -5.63, "0": 1.94, "-1": 10.78}, "formation_energy_with_fermi_level_in_mid_gap_eV": -0.68, "growth_for_these_energies": {"favours_the_defect": "most", "chemical_potentials_from_elements_at_0_K_eV": {"F": -5.16}, "in_equilibrium_with": ["elemental Hf", "solid Li₄HfF₈ (structure by analogy)"]}, "opposite_growth": {"chemical_potentials_from_elements_at_0_K_eV": {"F": -1.09}, "in_equilibrium_with": ["F₂ gas at 1000 K and 1 bar"], "adds_to_formation_energy_eV": 4.07}, "unpaired_electrons": {"+1": 0, "0": 1, "-1": 0}, "capture_of_a_carrier": {"charge_before": 0, "captures": "hole", "zero_phonon_line_eV": 7.58, "relaxation_energy_eV": 1.89, "mean_phonon_energy_meV": 49, "huang_rhys_factor": 38.3, "classical_barrier_to_nonradiative_capture_eV": 4.27, "emission_peak_if_radiative_eV": 5.69, "emission_width_at_300_K_eV": 0.84}}, "structure": {"cell": {"a": 4.942, "c": 4.62}, "sites": [["Li", "2c", "1/3", "2/3", 0], ["Hf", "1b", 0, 0, 0.5], ["F", "6k", 0.3293, 0, 0.2442]], "relaxed_in": "r²SCAN", "starting_structure": "a measured one from the Crystallography Open Database"}, "ground_state": {"method": "r²SCAN", "program": "our DFT code", "energy_above_hull_meV_per_atom": 0, "magnetic_order": "none"}, "notes_on_the_results": {"notes": ["Aligned by the mean electrostatic potential, HSE06's valence-band top lies 1.06 eV below r²SCAN's, and its conduction-band bottom 0.59 eV above r²SCAN's, whose gap is 8.25 eV with the supercell's settings. These values leave out spin–orbit coupling, which narrows the ground state's gap by 0.08 eV. Unless it is said below, a deep level stays put while those edges move, so its depth changes by that edge's shift.", "At a charge of +1, its 2 nearest Li (at first 2.00 Å away) move about 0.25 Å outwards, and its nearest Hf (at first 2.01 Å away) moves about 0.45 Å outwards. At a charge of 0, with one unpaired electron and 74% of the atoms' spin on one Hf, its 2 nearest Li (at first 2.00 Å away) move about 0.05 Å outwards, and its nearest Hf (at first 2.01 Å away) moves by under 0.05 Å on average. At a charge of −1, its 2 nearest Li (at first 2.00 Å away) move about 0.1 Å inwards, and its nearest Hf (at first 2.01 Å away) moves about 0.25 Å inwards. At a charge of −2, with one unpaired electron and 82% of the atoms' spin on three Hf, its 2 nearest Li (at first 2.00 Å away) move about 0.1 Å inwards, and its nearest Hf (at first 2.01 Å away) moves about 0.3 Å inwards.", "At a charge of 0 the defect can capture a hole from the valence-band top, which frees 7.58 eV. The atoms then move, by 6.2 amu^½ Å in mass-weighted distance, and give 1.89 eV to phonons, so the emission peaks at 5.69 eV. Of that relaxation, 0.69 eV is the correction for the cell's size, mostly for the ions' polarisation beyond it. The motion and its forces are only those within the cell. By the forces that set off that motion, the phonons' mean energy is 49 meV, and so the Huang–Rhys factor is 38. That makes the band 0.72 eV wide at half its height in the cold, and 0.84 eV at 300 K. The two states' parabolas cross 4.3 eV up, which is the classical barrier to capture without light. Any error in HSE06's gap passes into these energies. Stiff modes rule the phonons' mean energy, so the Huang–Rhys factor is a lower bound. The hole is taken from its band's edge, though by this method it first traps itself in this crystal, by 2.02 eV, which would lower the zero-phonon line by as much. In our tests in GaN, this method's emission peaks were 0.15 to 0.9 eV too low.", "At a charge of −2 the defect has more electrons than its kind usually holds. The extra electrons may be trapped on the host's atoms beside it, and no run shows whether they would be lower if trapped far away.", "A charge more negative than −1 would be unusual for this defect, and isn't counted. Whether a charge more negative than −1 is stable isn't known, since that turns on an energy that this method can't give.", "These numbers aren't settled, and are only for information. With the Fermi level at the valence-band top, the formation energy came out at 20.54 eV at a charge of −2 and 30.83 eV at −3. Counted from the valence-band top, the runs put the level (−1/−2) at 9.76 eV.", "F₂ is taken as no richer than at 1000 K and 1 bar, and all else is at 0 K. With the Fermi level less than 5.63 eV above the valence-band top its energy is below zero, so it would form until it had pushed the Fermi level back.", "By this method, the last electron at a charge of −1 is bound hardly more deeply, if at all, than one that traps itself in the perfect crystal, which gains 1.51 eV with its self-interaction avoided. So it may belong or pass to the host, and that charge may not be stable. HSE06 often makes so wide a gap too narrow, by a few tenths of an eV or, in the widest, by over 2 eV, so levels may lie further from one edge or both than is given, and one just inside the true gap may be missed. The edges' error also passes into the formation energies of charged states, and of those with a shallow or localised carrier.", "The remaining notes are on the crystal's structure and ground state.", "Learned potentials relaxed some other structures of this formula and put them higher, and DFT didn't calculate them, so one may still be lower."]}, "run_times": {"this_property": ["Our DFT code, r²SCAN single point (9 atoms, 5×5×5 k-mesh): 7 s on 4 vCPUs (Intel Xeon).", "Our DFT code, HSE06 single point with band energies (9 atoms, 4×4×4 k-mesh, bands at 2 k-points): 8 s on 16 vCPUs (AMD EPYC).", "Our DFT code, r²SCAN single point with band energies (9 atoms, 252 k-points, bands at 4 k-points): 10 s on 4 vCPUs (Intel Xeon).", "Our DFT code, r²SCAN DFPT Γ-point phonons, permittivity and Born charges with their ground state (9 atoms, 5×5×5 k-mesh, further k-points of its own for the field's response): 13 s on 16 vCPUs (Intel Xeon).", "pydefect, finite-size charge corrections, 14 runs: 2 to 3 s each on 4 vCPUs, summing to 32 s.", "Its runs, timed or not, include those on the perfect crystal, and any on an element, but not those behind its hull of competing phases."]}}